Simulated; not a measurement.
{"title": "CH₃(g) + H* → CH₄(g), at a surface C atom on H-covered diamond(110)", "sort": "abstraction by a radical", "process": "epitaxy on diamond from the vapour, or its doping, pretreatment or contamination", "equation": "CH₃(g) + H* → CH₄(g)", "surface": "H-covered diamond(110): unreconstructed. Each dangling bond bears H. The site is a surface C atom. In the equation, * marks a group on the surface.", "molecules": ["the methyl radical"], "series": [{"series": "abstraction by a radical, as the crystal changes (reaction: CH₃(g) + H* → CH₄(g); face: (110); cover of the other sites: H)", "what_changes": "the crystal", "here": "diamond, at a surface C atom"}, {"series": "abstraction by a radical, as the face changes (reaction: CH₃(g) + H* → CH₄(g); crystal: diamond; cover of the other sites: H; at a surface C atom)", "what_changes": "the face", "here": "(110)"}, {"series": "abstraction by a radical, as the reaction changes (crystal: diamond; face: (110); cover of the other sites: H; at a surface C atom)", "what_changes": "the reaction", "here": "CH₃(g) + H* → CH₄(g)"}], "method": {"slab": "The slab has 4 atomic layers, and was built at the bulk's r²SCAN+rVV10 lattice constants. Its lowest layer is held, as is the underside's ending of H. The top's reconstruction and cover were chosen, and weren't tested against others. For this record DFT relaxed all but the 48 held atoms of the slab's 144 (C₉₆H₄₈), in a periodic cell of 10.06 by 10.67 Å at 90° (1.07 nm²) that is 20 Å high.", "dft": "Plane-wave PAW DFT in our DFT code, with a cutoff of 510 eV (around which the plane waves fade out), a 2×2 mesh of k-points shifted from Γ by 0.5 and 0.5 of a step, Gaussian smearing of 0.02 eV and a dipole correction. Each gas is one molecule in a box, at the same cutoff. Structures were converged on r²SCAN+rVV10's own forces, to 0.03 eV/Å unless a doubt says otherwise, by our optimiser, in which a learned potential only chooses the next point. Each energy is then a single point with a search for lower electronic states, magnetic ones included. The values in HSE06-D3(BJ), rev-vdW-DF2, RPBE and ωB97M-V are such single points on r²SCAN+rVV10's structures, and not those methods' own minima or saddles. RPBE has no dispersion term, so can put a state that dispersion binds, as it does a large adsorbed molecule, far too high.", "search": "Paths were searched with the potential PET-MAD (PET-MAD-S 1.6, learned from r²SCAN without spin), with D3(BJ) added. From 1 choice of reacting atoms it relaxed 80 poses with the bonds half made, tried to climb from 9 of them to saddles, and drove the bonds from 10 other starts, and found 10 paths, repeats included. One of the lowest paths was then tried in DFT. Each saddle has a negative curvature in DFT, and was followed down on both sides. A lower path, or another reaction altogether, may exist. Any barrier between the gas and the path's start wasn't searched for in DFT.", "clusters": "A value “on a cluster” is the slab's in ωB97M-V, plus the named method's less ωB97M-V's on C5H13, which is cut from each structure around the reacting atoms, with H on its 7 cut bonds. A gas is its own cluster. Those runs are our DFT code's, all-electron and scalar-relativistic, with the functionals in x2c-TZVPPall with added diffuse functions, and with no counterpoise correction. CCSD(T) is on restricted Hartree–Fock orbitals, with a frozen core and frozen natural orbitals, in x2c-TZVPPall, and MP2 adds the step to x2c-QZVPPall with diffuse functions, without extrapolating. Whatever the cluster leaves out, such as most of a molecule's binding by dispersion, stays the hybrid's. As a test of the cut, the change from r²SCAN+rVV10 to ωB97M-V in the barrier differs by 0.01 eV between cluster and slab, or 2% of that value.", "zero_point_terms": "They are harmonic, from the vibrations of 11 atoms at and around the reacting bonds, with all the others held. Each is for r²SCAN+rVV10's own states, and needn't suit a method whose value is between others.", "warnings": "The optimiser's points go through the program's interface for dynamics, which can warn of a trajectory's energy whenever the search jumps to an unrelated structure. A real change of electronic state at a given structure shows against its single point, and is then listed as a doubt."}, "known_errors": ["This sort of step missed our check against measurements. Against 3 measured activation energies for an H atom to take hydrogen from silicon or diamond, with zero-point terms added and the lowest of our mechanisms for each, r²SCAN+rVV10 was off by 0.15 eV on average (131% of their mean size), and too low in each. Most of that error is diamond's, as silicon has almost no barrier.", "In 94 random steps of this kind, a second search with two to four times the tries found a path more than 0.1 eV lower, or one with no barrier, in 6, where barriers averaged 1.0 eV. Six slower ones hadn't ended, and neither search can find a mechanism that wasn't among its routes.", "On our structures, mostly of non-metals, VASP's single points repeated 133 of r²SCAN+rVV10's barriers to 0.008 eV on average (1% of their mean size), and 159 reaction energies to 0.012 eV (1%). A finer k-mesh moved such values by under 0.01 eV on average (under 1%), and by 0.17 eV at most.", "Energies are electronic ones, extrapolated to no smearing, with no zero-point, thermal or entropy terms and no spin–orbit coupling. They hold for this slab and coverage, and the slab's size wasn't varied for this case."], "reacting_bonds": {"site_and_mechanism": "the radical bonds to the H atom", "bonds_to_form": ["C145–H143"], "bonds_to_break": ["C11–H143"]}, "outcome": "One saddle was found on the path.", "values": [{"quantity": "barrier", "definition": "The energy of the saddle less that of the path's start.", "eV": {"r²SCAN+rVV10": 0.37, "CCSD(T) on a cluster": 0.57, "HSE06-D3(BJ)": 0.41, "rev-vdW-DF2": 0.25, "RPBE": 0.45, "ωB97M-V": 0.55}, "agreement": "The slab's 4 methods with dispersion span 0.30 eV, or 81% of r²SCAN+rVV10's value.", "zero_point_term_to_add_eV": {"r²SCAN+rVV10": -0.08}}, {"quantity": "saddle's energy from the gas", "definition": "The energy of the saddle less that of the reactants apart. It's negative where the saddle lies below the gas's level.", "eV": {"r²SCAN+rVV10": 0.23, "CCSD(T) on a cluster": 0.42, "HSE06-D3(BJ)": 0.27, "rev-vdW-DF2": 0.11, "RPBE": 0.51, "ωB97M-V": 0.4}, "agreement": "The slab's 4 methods with dispersion agree on the sign, and span 0.29 eV, or 126% of r²SCAN+rVV10's value. RPBE, without dispersion, has the same sign as r²SCAN+rVV10.", "zero_point_term_to_add_eV": {"r²SCAN+rVV10": -0.04}}, {"quantity": "reverse barrier", "definition": "The energy of the saddle less that of the path's end.", "eV": {"r²SCAN+rVV10": 0.88, "CCSD(T) on a cluster": 0.94, "HSE06-D3(BJ)": 0.91, "rev-vdW-DF2": 0.81, "RPBE": 1.09, "ωB97M-V": 0.96}, "agreement": "The slab's 4 methods with dispersion span 0.15 eV, or 17% of r²SCAN+rVV10's value.", "zero_point_term_to_add_eV": {"r²SCAN+rVV10": -0.13}}, {"quantity": "largest rise", "definition": "Each method's own largest rise from one state to a later one, between the reactants and the products, among the states that it calculated. In r²SCAN+rVV10 it's from the path's start to the saddle.", "eV": {"r²SCAN+rVV10": 0.37, "CCSD(T) on a cluster": 0.57, "HSE06-D3(BJ)": 0.41, "rev-vdW-DF2": 0.25, "RPBE": 0.51, "ωB97M-V": 0.55}, "agreement": "The slab's 4 methods with dispersion span 0.30 eV, or 81% of r²SCAN+rVV10's value.", "zero_point_term_to_add_eV": {"r²SCAN+rVV10": -0.08}}, {"quantity": "adsorption energy", "definition": "The energy of the path's start less that of the reactants apart. It's negative where the gas binds, before it reacts. Only places near the reacting sites were searched.", "eV": {"r²SCAN+rVV10": -0.14, "CCSD(T) on a cluster": -0.15, "HSE06-D3(BJ)": -0.15, "rev-vdW-DF2": -0.15, "RPBE": 0.07, "ωB97M-V": -0.16}, "agreement": "The slab's 4 methods with dispersion agree on the sign, and span 0.02 eV, or 14% of r²SCAN+rVV10's value. RPBE, without dispersion, has the opposite sign to r²SCAN+rVV10.", "zero_point_term_to_add_eV": {"r²SCAN+rVV10": 0.04}}, {"quantity": "reaction energy", "definition": "The energy of the products apart less that of the reactants apart. It's negative where the step releases energy. The surface after was relaxed from this path's end, and may not be in its lowest form.", "eV": {"r²SCAN+rVV10": -0.49, "CCSD(T) on a cluster": -0.35, "HSE06-D3(BJ)": -0.48, "rev-vdW-DF2": -0.55, "RPBE": -0.65, "ωB97M-V": -0.39}, "agreement": "The slab's 4 methods with dispersion agree on the sign, and span 0.16 eV, or 33% of r²SCAN+rVV10's value. RPBE, without dispersion, has the same sign as r²SCAN+rVV10.", "zero_point_term_to_add_eV": {"r²SCAN+rVV10": 0.05}}, {"quantity": "reaction energy before anything leaves", "definition": "The energy of the path's end less that of the reactants apart.", "eV": {"r²SCAN+rVV10": -0.65, "CCSD(T) on a cluster": -0.52, "HSE06-D3(BJ)": -0.64, "rev-vdW-DF2": -0.7, "RPBE": -0.58, "ωB97M-V": -0.57}, "agreement": "The slab's 4 methods with dispersion agree on the sign, and span 0.13 eV, or 20% of r²SCAN+rVV10's value. RPBE, without dispersion, has the same sign as r²SCAN+rVV10.", "zero_point_term_to_add_eV": {"r²SCAN+rVV10": 0.09}}, {"quantity": "desorption energy of what leaves", "definition": "The energy of the products apart less that of the path's end. It includes the surface's relaxation afterwards, and no barrier to it was searched for.", "eV": {"r²SCAN+rVV10": 0.16, "CCSD(T) on a cluster": 0.18, "HSE06-D3(BJ)": 0.17, "rev-vdW-DF2": 0.15, "RPBE": -0.07, "ωB97M-V": 0.18}, "agreement": "The slab's 4 methods with dispersion agree on the sign, and span 0.03 eV, or 19% of r²SCAN+rVV10's value. RPBE, without dispersion, has the opposite sign to r²SCAN+rVV10.", "zero_point_term_to_add_eV": {"r²SCAN+rVV10": -0.04}}], "rate_constants": {"about": "log₁₀ of rates in s⁻¹ over one saddle at one site, by harmonic transition-state theory. Each takes its method's energies, and r²SCAN+rVV10's quantum vibrations of the atoms that the zero-point terms cover, with those under 50 cm⁻¹ raised to that. The spread is that of the methods with dispersion. It isn't the whole error, since tunnelling, other paths, anharmonic motion and the other atoms' entropy are left out. None is given where a barrier is too low for the theory, or from a molecule that the method binds by under 3kT. They haven't been checked against measurements, and aren't rates of growth or etching.", "tables": [{"of": "From the gas over the saddle. It's for a free site and an ideal gas at 1 Torr, and holds while adsorbed molecules mostly desorb again. None is given where they would mostly fill the site.", "rates": [{"celsius": 700, "log10_per_second": {"r²SCAN+rVV10": 2.7, "CCSD(T) on a cluster": 1.7, "HSE06-D3(BJ)": 2.5, "rev-vdW-DF2": 3.3, "RPBE": 1.2, "ωB97M-V": 1.8}, "spread_in_decades": 1.6}, {"celsius": 900, "log10_per_second": {"r²SCAN+rVV10": 3.0, "CCSD(T) on a cluster": 2.2, "HSE06-D3(BJ)": 2.8, "rev-vdW-DF2": 3.5, "RPBE": 1.8, "ωB97M-V": 2.3}, "spread_in_decades": 1.3}, {"celsius": 1100, "log10_per_second": {"r²SCAN+rVV10": 3.2, "CCSD(T) on a cluster": 2.5, "HSE06-D3(BJ)": 3.1, "rev-vdW-DF2": 3.7, "RPBE": 2.2, "ωB97M-V": 2.6}, "spread_in_decades": 1.2}]}]}, "notes": ["In the potential, 10 of the 10 paths that were found reached the product with no saddle."], "states": {"about": "All of these are r²SCAN+rVV10's, unless a key names another method. An atom's number is its place in the cell, and a bonded neighbour is any atom within about 1.3 times the sum of the covalent radii, which at a saddle can be a mere contact. Energies count from the surface before the step, with any arriving gas far away. An imaginary wavenumber is from DFT's curvature along a direction that the optimiser's model gave, so its size is a lower limit. Stiff vibrations are the harmonic ones above 1300 cm⁻¹, of the atoms around the reacting bonds alone. Atoms' moments are Hirshfeld's. A slab's gap and edges are those of the whole thin slab at its k-points, surface states and underside included, so they aren't the material's own. Those points omit Γ, so they can overstate even the slab's gap, and serve only to compare states. Where a molecule has no bound empty level, its LUMO is a state of its box. The dipole is the whole cell's, and is positive where its positive end is on top.", "in_order": [{"state": "the surface before the step", "is": "a minimum", "lengths_Å": {"C11–H143": 1.09}, "stiff_vibrations_per_cm": [1312, 1318, 1360, 1395, 3020, 3027, 3036], "bonded_neighbours_Å": {"C11": "H143 1.09, C6 1.52, C7 1.52, C35 1.53", "H143": "C11 1.09"}, "bader_charges_e": {"C11": 0.04, "H143": -0.04}, "gap_eV": {"r²SCAN+rVV10": 3.34, "HSE06-D3(BJ)": 3.82}, "band_edges_from_the_vacuum_eV": {"r²SCAN+rVV10": {"highest_filled": -4.0, "lowest_empty": -0.66}, "HSE06-D3(BJ)": {"highest_filled": -4.49, "lowest_empty": -0.67}}, "dipole_e_Å": -0.02}, {"state": "the arriving gas", "is": "a molecule of CH₃", "stiff_vibrations_per_cm": [1402, 1403, 3114, 3293, 3294], "bonded_neighbours_Å": {"C145": "H148 1.08, H147 1.08, H146 1.08"}, "bader_charges_e": {"C145": -0.1}, "moments_muB": {"molecule": 1.0, "C145": 0.82}, "homo_lumo_gap_eV": {"r²SCAN+rVV10": 3.84, "HSE06-D3(BJ)": 4.4}}, {"state": "the path's start", "is": "a minimum", "energy_eV": -0.14, "lengths_Å": {"C145–H143": 2.49, "C11–H143": 1.09}, "bonded_neighbours_Å": {"C11": "H143 1.09, C7 1.52, C6 1.52, C35 1.53", "H143": "C11 1.09", "C145": "H146 1.08, H147 1.08, H148 1.08"}, "bader_charges_e": {"C11": 0.03, "H143": -0.03, "C145": -0.1, "sum over the atoms from the gas": 0.01}, "moments_muB": {"cell": 1.0, "C145": 0.78}, "gap_eV": {"r²SCAN+rVV10": 1.78, "HSE06-D3(BJ)": 2.44}, "dipole_e_Å": -0.03}, {"state": "the saddle", "is": "a saddle", "energy_eV": 0.23, "lengths_Å": {"C145–H143": 1.47, "C11–H143": 1.29}, "angles_deg": {"C11–H143–C145": 159}, "imaginary_wavenumber_per_cm": 1504, "bonded_neighbours_Å": {"C11": "H143 1.29, C7 1.51, C6 1.51, C35 1.52", "H143": "C11 1.29", "C145": "H146 1.09, H147 1.09, H148 1.09"}, "bader_charges_e": {"C11": -0.08, "H143": 0.12, "C145": -0.12}, "moments_muB": {"cell": 1.0, "C145": 0.43, "C11": 0.27}, "gap_eV": {"r²SCAN+rVV10": 1.78, "HSE06-D3(BJ)": 2.53}, "dipole_e_Å": -0.13}, {"state": "the path's end", "is": "a minimum", "energy_eV": -0.65, "lengths_Å": {"C145–H143": 1.09, "C11–H143": 2.46}, "bonded_neighbours_Å": {"C11": "C6 1.49, C7 1.49, C35 1.49", "H143": "C145 1.09", "C145": "H147 1.09, H148 1.09, H146 1.09, H143 1.09"}, "bader_charges_e": {"C11": -0.08, "H143": 0.03, "C145": -0.01}, "moments_muB": {"cell": 1.0, "C11": 0.56}, "gap_eV": {"r²SCAN+rVV10": 2.29, "HSE06-D3(BJ)": 3.02}, "dipole_e_Å": -0.11}, {"state": "the surface after the step", "is": "a minimum", "stiff_vibrations_per_cm": [1349, 1356, 3030, 3032], "bonded_neighbours_Å": {"C11": "C6 1.49, C7 1.49, C35 1.49"}, "bader_charges_e": {"C11": -0.08}, "moments_muB": {"cell": 1.0, "C11": 0.58}, "gap_eV": {"r²SCAN+rVV10": 2.33, "HSE06-D3(BJ)": 3.05}, "band_edges_from_the_vacuum_eV": {"r²SCAN+rVV10": {"highest_filled": -3.55, "lowest_empty": -1.22}, "HSE06-D3(BJ)": {"highest_filled": -4.0, "lowest_empty": -0.95}}, "dipole_e_Å": -0.08}, {"state": "the leaving gas", "is": "a molecule of CH₄", "lengths_Å": {"C145–H143": 1.09}, "bonded_neighbours_Å": {"H143": "C145 1.09", "C145": "H148 1.09, H143 1.09, H146 1.09, H147 1.09"}, "bader_charges_e": {"H143": -0.01, "C145": 0.02}, "homo_lumo_gap_eV": {"r²SCAN+rVV10": 9.74, "HSE06-D3(BJ)": 10.18}}]}, "structures": {"about": "Positions in Å of the reacting groups and the atoms that hold them, with the vacuum along +z. The slab is periodic in its plane, so two bonded atoms may be printed a cell apart. The minima and saddles are r²SCAN+rVV10's.", "the path's start": "C6 3.77 2.69 10.62; C7 6.29 2.69 10.62; C11 5.03 3.54 10.61; C35 5.03 4.45 9.38; H143 5.03 4.14 11.53; C145 4.88 4.22 14.01; H146 5.79 4.78 14.08; H147 3.93 4.73 14.05; H148 4.91 3.14 13.92", "the saddle": "C6 3.77 2.69 10.62; C7 6.29 2.69 10.62; C11 5.03 3.52 10.60; C35 5.03 4.46 9.40; H143 5.03 4.03 11.77; C145 5.03 4.11 13.24; H146 5.92 4.67 13.50; H147 4.10 4.61 13.50; H148 5.06 3.06 13.52", "the path's end": "C6 3.78 2.71 10.63; C7 6.28 2.71 10.63; C11 5.03 3.51 10.53; C35 5.03 4.46 9.38; H143 4.99 3.95 12.94; C145 4.98 4.01 14.03; H146 5.85 4.57 14.38; H147 4.07 4.52 14.35; H148 5.00 3.01 14.45"}, "run_times": ["relaxations with the learned potential PET-MAD and D3(BJ) (144 atoms): 35 s on 8 vCPUs (AMD EPYC).", "search for the step's paths with the learned potential PET-MAD and D3(BJ) (148 atoms): 1,130 s on 16 vCPUs (AMD EPYC).", "r²SCAN+rVV10 relaxation in our DFT code, with the learned potential PET-MAD choosing the steps, 2 runs (143 to 144 atoms): 32 to 129 s each on 16 vCPUs (AMD EPYC).", "r²SCAN+rVV10 single point in our DFT code, with a search for lower electronic states, 5 runs (143 to 148 atoms): 73 to 321 s each on 16 vCPUs (AMD EPYC, Intel Xeon).", "r²SCAN+rVV10 relaxation of a molecule in our DFT code, with the learned potential PET-MAD choosing the steps, 2 runs (4 to 5 atoms): 38 to 55 s each on 8 vCPUs (AMD EPYC, Intel Xeon).", "r²SCAN+rVV10 single point of a molecule in our DFT code, with a search for lower electronic states, 2 runs (4 to 5 atoms): 19 to 70 s each on 8 vCPUs (AMD EPYC, Intel Xeon).", "r²SCAN+rVV10 search for saddles and their ends in our DFT code, with the learned potential PET-MAD choosing the steps (148 atoms): 1,718 s on 16 vCPUs (Intel Xeon).", "rev-vdW-DF2 single point of a molecule in our DFT code, with a search for lower electronic states, 2 runs (4 to 5 atoms): 12 s each on 8 vCPUs (AMD EPYC).", "RPBE single point of a molecule in our DFT code, with a search for lower electronic states, 2 runs (4 to 5 atoms): 8 to 29 s each on 8 vCPUs (AMD EPYC, Intel Xeon).", "HSE06-D3(BJ) single point of a molecule in our DFT code, with a search for lower electronic states, 2 runs (4 to 5 atoms): 12 to 34 s each on 8 vCPUs (AMD EPYC, Intel Xeon).", "ωB97M-V single point of a molecule in our DFT code, with a search for lower electronic states, 2 runs (4 to 5 atoms): 27 to 136 s each on 8 vCPUs (AMD EPYC, Intel Xeon).", "rev-vdW-DF2 single point in our DFT code, with a search for lower electronic states (144 atoms): 31 s on 16 vCPUs (AMD EPYC).", "RPBE single point in our DFT code, with a search for lower electronic states (144 atoms): 29 s on 16 vCPUs (AMD EPYC).", "HSE06-D3(BJ) single point in our DFT code, with a search for lower electronic states (144 atoms): 13 s on one H200.", "ωB97M-V single point in our DFT code, with a search for lower electronic states (144 atoms): 28 s on one H100.", "rev-vdW-DF2 single points on 4 structures in our DFT code, with a search for lower electronic states (148 atoms): 209 s on 16 vCPUs (AMD EPYC).", "RPBE single points on 4 structures in our DFT code, with a search for lower electronic states (148 atoms): 410 s on 16 vCPUs (Intel Xeon 6975P-C).", "HSE06-D3(BJ) single points on 4 structures in our DFT code, with a search for lower electronic states (148 atoms): 62 s on one H100.", "ωB97M-V single points on 4 structures in our DFT code, with a search for lower electronic states (148 atoms): 106 s on one H100.", "r²SCAN+rVV10 force constants by finite differences in our DFT code, 5 runs (143 to 148 atoms): 375 to 2,026 s each on 16 vCPUs (AMD EPYC, AMD EPYC 9755, Intel Xeon).", "r²SCAN+rVV10 force constants by finite differences in our DFT code, 2 runs (4 to 5 atoms): 78 to 341 s each on 8 vCPUs (AMD EPYC, Intel Xeon).", "single points of a molecule or a capped cluster in HSE06-D3(BJ), ωB97M-V, r²SCAN+rVV10, in a triple-zeta basis, in our DFT code, 7 runs (4 to 18 atoms): 3 to 30 s each on 8 vCPUs (AMD EPYC, Intel Xeon).", "CCSD(T) of a molecule or a capped cluster in a triple-zeta basis, with MP2 in a quadruple-zeta one, in our DFT code, 7 runs (4 to 18 atoms): 3 to 249 s each on 8 vCPUs (AMD EPYC, Intel Xeon)."]}